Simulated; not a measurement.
{"material": "amorphous Al₀.₇Ga₀.₃O₁.₅ on monolayer WSe₂", "family": "amorphous insulators on monolayer channels", "design": {"channel": "WSe2", "host": "Al", "guest": "Ga", "share": 0.3, "nitrogen": 0}, "what": "one periodic stack of amorphous Al₀.₇Ga₀.₃O₁.₅ and monolayer WSe₂, with two interfaces", "formula": "Al42Ga18W12H8O94Se24", "method": "A stack is periodic, with one perfect trigonal prismatic sheet of 12 formula units between the two faces of a film of the insulator. The film was melted and quenched alone by the learned potential PET-MAD, with every mass set to 25 u, and four hydrogens on each face, which extra anions balance (two H₂O in an oxide). Restraints kept it within 21 Å, the anions apart, and each hydrogen on an anion near its face. That potential, with D3's dispersion, laid the sheet on the film and set the stack's height. Then r²SCAN+rVV10 relaxed its atoms for up to about eight steps at Γ, and r²SCAN at one other k-point lined up the sheet and the film's middle by the potentials at their atoms. The insulator's edges are medians over 6 cells of the glass alone, which PET-MAD quenched and r²SCAN relaxed. They are from PBE0 with 1/ε∞ of exact exchange, in one snapshot of PET-MAD's zero-point and 300 K vibrations. The sheet is cut from the 2H crystal, as r²SCAN+rVV10 relaxes that. Its edges are the free sheet's in HSE06, each moved as spin–orbit coupling moves r²SCAN's. The code is our DFT code, but for the crystal, the spin–orbit shifts and the glass's ε∞, which are VASP's.", "check_against_measurements": {"summary": "This method failed its check, against 20 barriers for holes by photoemission on MoS₂ and WS₂ of one or more layers. A change of insulator was 1.31 eV off (root mean square), where 0.5 was allowed and predicting no change gives 1.28. The values were 1.0 eV off, and the worst, one each of TiO₂ and ZnO, 2.5 eV. Three changes of channel on silica were 0.95 eV off, against 0.57. Six conduction edges by internal photoemission were from 0.4 eV too low to 1.4 eV too high. These figures are from before hydrogen was tethered to the anions in the melt. The channel's gap, which the barrier for electrons subtracts, is unchecked, as are the density, the permittivity and the bonds.", "properties": {}}, "caveats": ["The barriers rest on the dipoles of the film's faces, which the potential and the assumed amount of hydrogen set, and the standard errors leave that out. The potential feels no long-range field, and nothing keeps a film unpolarised. So a stack's barriers are for the film's middle, between faces whose own can differ by 2 eV. An insulator that is grown on a sheet may meet it quite differently, and its screening of the sheet's gap isn't included.", "A stack has a gap if r²SCAN gives it over 0.3 eV at its one k-point. The others are averaged in, and the mean is unsound if they are the majority.", "By our own rule, a cell is partly crystallised if its cations' strongest Bragg peak is over half a perfect crystal's. Glassy ones have 0.15 to 0.4 of it, and some lie between.", "The hybrid's gaps of these glasses can miss those of real films by about 2 eV either way. Silica's is 9.9 eV against a measured 8.9 (Afanas'ev and Stesmans, 2000).", "The quick quench leaves defects in some films, such as molecules of water, or silicon with under four anions."], "this_stack": {"electron_barrier_ev": 0.704, "hole_barrier_ev": 3.741, "r2scan_gap_at_one_k_point_ev": 2.262}, "mean_of_all_stacks": {"electron_barrier_ev": 0.31, "hole_barrier_ev": 4.136, "percent_with_a_gap": 100.0}, "partly_crystallised": false, "strongest_bragg_peak_of_the_cations": 0.331, "closest_pair_across_without_hydrogen": {"atoms": "Se–O", "angstrom": 2.9}, "hydrogens_on_no_anion": 0, "oxygens_with_two_or_more_hydrogens": 0, "quench_ps": 15.0, "structure_from_learned_potential": {"lattice_angstrom": [[11.424, 0.0, 0.0], [-5.712, 9.894, 0.0], [0.0, 0.0, 24.768]], "sites_fractional": [["W", 0.1864, 0.6657, 0.0637], ["Se", 0.8524, 0.333, 0.9961], ["Se", 0.8514, 0.3318, 0.1304], ["W", 0.3525, 0.9984, 0.0628], ["Se", 0.0192, 0.6668, 0.997], ["Se", 0.0192, 0.6663, 0.1306], ["W", 0.1847, 0.1652, 0.0628], ["Se", 0.8526, 0.8332, 0.9965], ["Se", 0.8519, 0.8333, 0.131], ["W", 0.354, 0.4998, 0.0635], ["Se", 0.0178, 0.1655, 0.9956], ["Se", 0.018, 0.165, 0.13], ["W", 0.5189, 0.8321, 0.0635], ["Se", 0.1873, 0.4985, 0.9974], ["Se", 0.1859, 0.4983, 0.1306], ["W", 0.5205, 0.3322, 0.0625], ["Se", 0.1854, 0.9986, 0.9959], ["Se", 0.1865, 0.0003, 0.1301], ["W", 0.6857, 0.667, 0.0637], ["Se", 0.3527, 0.3322, 0.9958], ["Se", 0.3544, 0.332, 0.1286], ["W", 0.8509, 0.9989, 0.0631], ["Se", 0.5195, 0.6659, 0.9961], ["Se", 0.5194, 0.6661, 0.131], ["W", 0.6855, 0.1649, 0.0629], ["Se", 0.3522, 0.8313, 0.9959], ["Se", 0.3523, 0.8325, 0.1306], ["W", 0.8524, 0.4992, 0.0636], ["Se", 0.5195, 0.1653, 0.9957], ["Se", 0.519, 0.1648, 0.1295], ["W", 0.0185, 0.8333, 0.0638], ["Se", 0.6863, 0.5005, 0.9964], ["Se", 0.6857, 0.4995, 0.1302], ["W", 0.0183, 0.3318, 0.0634], ["Se", 0.6846, 0.9984, 0.996], ["Se", 0.6852, 0.999, 0.1307], ["O", 0.5124, 0.7988, 0.5803], ["Al", 0.3641, 0.2696, 0.4697], ["Al", 0.1421, 0.1118, 0.5525], ["O", 0.7626, 0.3009, 0.5552], ["O", 0.9183, 0.2196, 0.4066], ["Al", 0.8341, 0.8789, 0.5028], ["O", 0.6215, 0.6177, 0.3772], ["O", 0.6757, 0.226, 0.8414], ["Ga", 0.0016, 0.4017, 0.4294], ["O", 0.4506, 0.0637, 0.7666], ["O", 0.3059, 0.1974, 0.806], ["O", 0.4214, 0.0458, 0.3783], ["O", 0.2995, 0.766, 0.3826], ["O", 0.5333, 0.6925, 0.8093], ["O", 0.7409, 0.9671, 0.4934], ["O", 0.7437, 0.7267, 0.8687], ["Al", 0.53, 0.0739, 0.8337], ["Al", 0.6371, 0.1915, 0.6706], ["Al", 0.1072, 0.3655, 0.5357], ["O", 0.1483, 0.4422, 0.4698], ["O", 0.4102, 0.0199, 0.8841], ["O", 0.975, 0.4741, 0.3658], ["O", 0.9801, 0.3401, 0.2802], ["O", 0.2029, 0.5599, 0.8004], ["O", 0.7997, 0.5027, 0.8746], ["O", 0.2679, 0.0674, 0.5744], ["Al", 0.3329, 0.5385, 0.4753], ["O", 0.5504, 0.9187, 0.4232], ["Al", 0.6609, 0.702, 0.7528], ["O", 0.7802, 0.8665, 0.3636], ["Al", 0.6795, 0.5565, 0.8506], ["Al", 0.077, 0.5726, 0.7646], ["O", 0.6651, 0.4478, 0.5095], ["O", 0.2029, 0.3313, 0.8451], ["Al", 0.1377, 0.4836, 0.6502], ["O", 0.5262, 0.5618, 0.5794], ["O", 0.4406, 0.4544, 0.3094], ["O", 0.0262, 0.7837, 0.6489], ["O", 0.0374, 0.4669, 0.7058], ["Al", 0.2811, 0.8978, 0.4075], ["Ga", 0.7922, 0.7353, 0.4105], ["O", 0.9366, 0.8787, 0.4496], ["Al", 0.8203, 0.1373, 0.467], ["Al", 0.0872, 0.2684, 0.275], ["Al", 0.3458, 0.4349, 0.5908], ["O", 0.2944, 0.0916, 0.6874], ["O", 0.6779, 0.5627, 0.7784], ["O", 0.0802, 0.978, 0.7422], ["Al", 0.8273, 0.3692, 0.8464], ["O", 0.9636, 0.9854, 0.5455], ["Ga", 0.3429, 0.0188, 0.3071], ["O", 0.9419, 0.6292, 0.5629], ["O", 0.3855, 0.3026, 0.3986], ["O", 0.478, 0.7349, 0.3313], ["O", 0.5123, 0.0109, 0.5245], ["Ga", 0.1201, 0.4326, 0.8559], ["O", 0.6837, 0.1191, 0.3357], ["Ga", 0.6543, 0.4497, 0.719], ["Al", 0.5409, 0.4391, 0.3653], ["O", 0.8446, 0.1839, 0.7528], ["O", 0.0849, 0.0912, 0.6238], ["Ga", 0.8617, 0.1961, 0.3326], ["Al", 0.8652, 0.3414, 0.7279], ["O", 0.219, 0.8343, 0.2919], ["O", 0.8957, 0.0148, 0.6899], ["O", 0.9437, 0.1122, 0.2951], ["O", 0.1821, 0.2439, 0.7243], ["O", 0.0805, 0.5459, 0.8953], ["O", 0.7082, 0.7082, 0.4863], ["O", 0.2272, 0.9277, 0.4683], ["Al", 0.8411, 0.7066, 0.6511], ["O", 0.4576, 0.9468, 0.2823], ["Al", 0.5938, 0.5481, 0.5166], ["Al", 0.1398, 0.096, 0.688], ["O", 0.5188, 0.4389, 0.8705], ["O", 0.8921, 0.4651, 0.4579], ["Al", 0.557, 0.8891, 0.5018], ["Ga", 0.5931, 0.7192, 0.6212], ["Al", 0.3452, 0.3824, 0.6989], ["O", 0.9706, 0.8636, 0.2856], ["O", 0.2626, 0.8123, 0.5564], ["O", 0.8118, 0.074, 0.6093], ["O", 0.6685, 0.4018, 0.3746], ["Ga", 0.3687, 0.3131, 0.255], ["O", 0.3805, 0.767, 0.7262], ["Ga", 0.9487, 0.9735, 0.3308], ["O", 0.2324, 0.586, 0.2993], ["Al", 0.8362, 0.4959, 0.393], ["O", 0.9829, 0.0805, 0.804], ["Al", 0.5881, 0.0768, 0.3951], ["Al", 0.7944, 0.0914, 0.6865], ["Ga", 0.0431, 0.8071, 0.7238], ["Al", 0.378, 0.1725, 0.6263], ["O", 0.212, 0.2964, 0.23], ["O", 0.4477, 0.1906, 0.4969], ["O", 0.2066, 0.2933, 0.5538], ["Al", 0.3323, 0.7083, 0.577], ["O", 0.8952, 0.667, 0.3781], ["O", 0.2858, 0.5391, 0.5505], ["Al", 0.2392, 0.2163, 0.3576], ["O", 0.8564, 0.7704, 0.7211], ["Ga", 0.6086, 0.2063, 0.5139], ["Ga", 0.3781, 0.6393, 0.7688], ["O", 0.513, 0.3011, 0.2354], ["O", 0.2992, 0.1549, 0.3024], ["O", 0.9361, 0.2349, 0.5174], ["Ga", 0.3384, 0.9912, 0.5276], ["O", 0.5475, 0.9365, 0.809], ["Ga", 0.8564, 0.1325, 0.8259], ["Ga", 0.0385, 0.7756, 0.3226], ["Al", 0.6373, 0.7396, 0.3255], ["O", 0.7857, 0.8035, 0.6117], ["Al", 0.905, 0.9891, 0.6145], ["O", 0.4245, 0.4464, 0.4874], ["O", 0.2008, 0.6489, 0.6279], ["Ga", 0.3887, 0.3916, 0.8232], ["Al", 0.9093, 0.9457, 0.752], ["O", 0.3528, 0.5599, 0.4027], ["Al", 0.3256, 0.5119, 0.3344], ["O", 0.1917, 0.135, 0.4786], ["Al", 0.8645, 0.2424, 0.5875], ["O", 0.9102, 0.4532, 0.7864], ["Al", 0.0524, 0.507, 0.3023], ["O", 0.4703, 0.333, 0.7258], ["O", 0.6892, 0.176, 0.4513], ["Al", 0.4869, 0.9335, 0.7424], ["O", 0.3748, 0.3234, 0.6324], ["O", 0.693, 0.312, 0.724], ["O", 0.0876, 0.0818, 0.3806], ["O", 0.1082, 0.7335, 0.7657], ["O", 0.8164, 0.2557, 0.659], ["O", 0.9879, 0.609, 0.2775], ["Al", 0.6458, 0.8624, 0.8314], ["O", 0.2845, 0.4706, 0.6548], ["Ga", 0.1013, 0.7217, 0.5965], ["Al", 0.3814, 0.1633, 0.7496], ["O", 0.3739, 0.4754, 0.7604], ["O", 0.6806, 0.7345, 0.2599], ["O", 0.6143, 0.0306, 0.6935], ["O", 0.0339, 0.3808, 0.5971], ["O", 0.1886, 0.3342, 0.3354], ["Ga", 0.8313, 0.479, 0.5274], ["O", 0.7438, 0.8745, 0.7738], ["Al", 0.4366, 0.7457, 0.4056], ["O", 0.5304, 0.1809, 0.6214], ["O", 0.4329, 0.7203, 0.4792], ["Al", 0.11, 0.9834, 0.4352], ["O", 0.741, 0.5365, 0.659], ["O", 0.9382, 0.3008, 0.8604], ["O", 0.5755, 0.6703, 0.6915], ["O", 0.7536, 0.9978, 0.8717], ["Al", 0.1516, 0.1971, 0.795], ["Al", 0.3368, 0.773, 0.3096], ["O", 0.1429, 0.8977, 0.3778], ["H", 0.5816, 0.3806, 0.2172], ["H", 0.553, 0.0019, 0.2935], ["H", 0.7762, 0.7665, 0.2556], ["H", 0.005, 0.6421, 0.2407], ["H", 0.1487, 0.6388, 0.889], ["H", 0.8847, 0.5754, 0.8881], ["H", 0.3784, 0.0801, 0.8941], ["H", 0.7884, 0.7677, 0.9022]]}, "structure_after_r2scan": {"lattice_angstrom": [[11.424, 0.0, 0.0], [-5.712, 9.894, 0.0], [0.0, 0.0, 24.768]], "sites_fractional": [["W", 0.1983, 0.673, 0.0655], ["Se", 0.8645, 0.3408, 0.9976], ["Se", 0.8642, 0.3397, 0.1325], ["W", 0.3648, 0.0066, 0.0649], ["Se", 0.0315, 0.6754, 0.9987], ["Se", 0.0315, 0.6736, 0.133], ["W", 0.1972, 0.1734, 0.0653], ["Se", 0.865, 0.8406, 0.9984], ["Se", 0.8643, 0.8414, 0.1332], ["W", 0.3662, 0.5076, 0.0656], ["Se", 0.0307, 0.1733, 0.9974], ["Se", 0.0296, 0.1728, 0.1324], ["W", 0.5311, 0.8401, 0.0655], ["Se", 0.2004, 0.5065, 0.9986], ["Se", 0.1981, 0.5061, 0.133], ["W", 0.5326, 0.3392, 0.0646], ["Se", 0.1976, 0.007, 0.9979], ["Se", 0.1994, 0.0083, 0.1332], ["W", 0.6976, 0.6744, 0.0658], ["Se", 0.3647, 0.3398, 0.9977], ["Se", 0.3676, 0.3402, 0.131], ["W", 0.8634, 0.0071, 0.0651], ["Se", 0.5317, 0.6741, 0.9978], ["Se", 0.5313, 0.6741, 0.1335], ["W", 0.6978, 0.1729, 0.0648], ["Se", 0.3645, 0.8394, 0.9977], ["Se", 0.3644, 0.8402, 0.1328], ["W", 0.8647, 0.5071, 0.0654], ["Se", 0.5317, 0.1729, 0.997], ["Se", 0.5318, 0.172, 0.132], ["W", 0.0316, 0.8415, 0.0661], ["Se", 0.698, 0.5082, 0.9982], ["Se", 0.6979, 0.5068, 0.1326], ["W", 0.0313, 0.3401, 0.0651], ["Se", 0.6968, 0.0061, 0.9974], ["Se", 0.6976, 0.0071, 0.133], ["O", 0.5087, 0.7963, 0.5799], ["Al", 0.3606, 0.2673, 0.4691], ["Al", 0.1384, 0.1097, 0.5523], ["O", 0.7588, 0.3002, 0.5543], ["O", 0.9165, 0.2183, 0.4054], ["Al", 0.8314, 0.8787, 0.5014], ["O", 0.6187, 0.6148, 0.3779], ["O", 0.6719, 0.225, 0.8423], ["Ga", 0.0012, 0.4011, 0.4276], ["O", 0.4499, 0.0636, 0.7669], ["O", 0.3023, 0.1963, 0.8055], ["O", 0.4186, 0.0435, 0.3764], ["O", 0.2982, 0.764, 0.3811], ["O", 0.5281, 0.6901, 0.8089], ["O", 0.7384, 0.9669, 0.4917], ["O", 0.7296, 0.7279, 0.8694], ["Al", 0.5273, 0.0721, 0.8346], ["Al", 0.6331, 0.1898, 0.6708], ["Al", 0.1034, 0.3645, 0.5354], ["O", 0.1454, 0.4409, 0.4695], ["O", 0.4037, 0.0147, 0.8834], ["O", 0.974, 0.4727, 0.3639], ["O", 0.9791, 0.3378, 0.2784], ["O", 0.1975, 0.5579, 0.8015], ["O", 0.7963, 0.5046, 0.8743], ["O", 0.2646, 0.0654, 0.5742], ["Al", 0.3297, 0.5369, 0.4746], ["O", 0.5466, 0.9173, 0.422], ["Al", 0.6541, 0.6995, 0.7528], ["O", 0.7793, 0.8633, 0.3621], ["Al", 0.6753, 0.558, 0.8513], ["Al", 0.0722, 0.5703, 0.7654], ["O", 0.664, 0.4491, 0.5075], ["O", 0.1992, 0.3302, 0.8447], ["Al", 0.134, 0.4824, 0.6504], ["O", 0.5226, 0.5591, 0.5789], ["O", 0.4388, 0.4529, 0.3096], ["O", 0.0211, 0.7801, 0.6485], ["O", 0.0342, 0.4649, 0.7064], ["Al", 0.2787, 0.8953, 0.4058], ["Ga", 0.791, 0.733, 0.4097], ["O", 0.9344, 0.8761, 0.4491], ["Al", 0.8187, 0.1377, 0.4658], ["Al", 0.087, 0.2667, 0.2734], ["Al", 0.3421, 0.4329, 0.5904], ["O", 0.2929, 0.0908, 0.6875], ["O", 0.6745, 0.5624, 0.7788], ["O", 0.0758, 0.9758, 0.7414], ["Al", 0.8235, 0.3688, 0.8473], ["O", 0.9596, 0.9853, 0.5448], ["Ga", 0.3437, 0.0187, 0.3044], ["O", 0.942, 0.6267, 0.5608], ["O", 0.3832, 0.2998, 0.3981], ["O", 0.4767, 0.7318, 0.3305], ["O", 0.51, 0.0093, 0.5236], ["Ga", 0.1155, 0.4297, 0.8571], ["O", 0.683, 0.117, 0.3346], ["Ga", 0.6511, 0.4492, 0.7194], ["Al", 0.5387, 0.4367, 0.3648], ["O", 0.8413, 0.1825, 0.7525], ["O", 0.0809, 0.0866, 0.6239], ["Ga", 0.8611, 0.1951, 0.3306], ["Al", 0.8612, 0.3397, 0.7283], ["O", 0.2186, 0.8339, 0.2915], ["O", 0.8896, 0.0119, 0.6893], ["O", 0.9439, 0.1108, 0.2945], ["O", 0.1787, 0.2419, 0.7238], ["O", 0.075, 0.5396, 0.8978], ["O", 0.7046, 0.7081, 0.4863], ["O", 0.2287, 0.9288, 0.467], ["Al", 0.8364, 0.705, 0.6515], ["O", 0.4566, 0.9447, 0.2805], ["Al", 0.5907, 0.5473, 0.5159], ["Al", 0.138, 0.094, 0.6879], ["O", 0.5149, 0.4387, 0.8704], ["O", 0.8904, 0.4631, 0.4561], ["Al", 0.5544, 0.8885, 0.4995], ["Ga", 0.5895, 0.7172, 0.6206], ["Al", 0.3417, 0.3813, 0.6987], ["O", 0.9711, 0.8632, 0.2842], ["O", 0.2596, 0.811, 0.5559], ["O", 0.8092, 0.0741, 0.6087], ["O", 0.6657, 0.3982, 0.3737], ["Ga", 0.372, 0.3141, 0.2538], ["O", 0.3781, 0.7663, 0.7267], ["Ga", 0.9482, 0.9716, 0.3298], ["O", 0.2309, 0.5839, 0.2982], ["Al", 0.8339, 0.4927, 0.3913], ["O", 0.9792, 0.079, 0.8031], ["Al", 0.5857, 0.0755, 0.3933], ["Al", 0.7911, 0.0907, 0.6862], ["Ga", 0.0379, 0.8044, 0.7236], ["Al", 0.3752, 0.1707, 0.6259], ["O", 0.2154, 0.2979, 0.2298], ["O", 0.4457, 0.1908, 0.4972], ["O", 0.2016, 0.2909, 0.5537], ["Al", 0.329, 0.707, 0.5768], ["O", 0.8912, 0.6631, 0.3763], ["O", 0.2828, 0.538, 0.55], ["Al", 0.2385, 0.2144, 0.3561], ["O", 0.8526, 0.7686, 0.7209], ["Ga", 0.6061, 0.2042, 0.5125], ["Ga", 0.3717, 0.637, 0.7696], ["O", 0.5198, 0.3034, 0.2396], ["O", 0.2982, 0.1531, 0.3009], ["O", 0.9322, 0.2349, 0.5169], ["Ga", 0.3361, 0.9901, 0.5272], ["O", 0.5481, 0.9364, 0.8097], ["Ga", 0.8523, 0.1302, 0.8259], ["Ga", 0.0367, 0.7733, 0.3212], ["Al", 0.6355, 0.7345, 0.325], ["O", 0.7826, 0.802, 0.6116], ["Al", 0.901, 0.9878, 0.6141], ["O", 0.4204, 0.4438, 0.4871], ["O", 0.1976, 0.6474, 0.6277], ["Ga", 0.3847, 0.3903, 0.8232], ["Al", 0.9049, 0.9445, 0.7514], ["O", 0.3485, 0.5572, 0.402], ["Al", 0.323, 0.5092, 0.3336], ["O", 0.1884, 0.1321, 0.4784], ["Al", 0.8609, 0.2422, 0.5871], ["O", 0.9052, 0.4511, 0.7866], ["Al", 0.0506, 0.505, 0.2999], ["O", 0.4669, 0.3323, 0.7258], ["O", 0.6863, 0.1745, 0.4499], ["Al", 0.4858, 0.9326, 0.7434], ["O", 0.3705, 0.321, 0.632], ["O", 0.6892, 0.3106, 0.724], ["O", 0.088, 0.079, 0.3796], ["O", 0.1025, 0.731, 0.7659], ["O", 0.8126, 0.2546, 0.6589], ["O", 0.9863, 0.6075, 0.276], ["Al", 0.6447, 0.8579, 0.8329], ["O", 0.281, 0.469, 0.6542], ["Ga", 0.0981, 0.7202, 0.5963], ["Al", 0.38, 0.1627, 0.75], ["O", 0.3688, 0.4737, 0.7601], ["O", 0.6782, 0.7227, 0.26], ["O", 0.6111, 0.0289, 0.6934], ["O", 0.0307, 0.38, 0.597], ["O", 0.1861, 0.3317, 0.3347], ["Ga", 0.8291, 0.4777, 0.5254], ["O", 0.7398, 0.8717, 0.7737], ["Al", 0.4346, 0.7432, 0.4043], ["O", 0.5272, 0.1786, 0.621], ["O", 0.4312, 0.7188, 0.4781], ["Al", 0.1083, 0.9806, 0.4345], ["O", 0.7389, 0.5345, 0.6591], ["O", 0.9337, 0.299, 0.8598], ["O", 0.5718, 0.6661, 0.6906], ["O", 0.7534, 0.9953, 0.8722], ["Al", 0.148, 0.196, 0.7949], ["Al", 0.3354, 0.7708, 0.3081], ["O", 0.1361, 0.8895, 0.3782], ["H", 0.5924, 0.382, 0.2223], ["H", 0.5527, 0.9996, 0.2903], ["H", 0.7745, 0.7602, 0.2546], ["H", 0.0001, 0.6392, 0.2389], ["H", 0.1432, 0.6337, 0.894], ["H", 0.8774, 0.5724, 0.8923], ["H", 0.3645, 0.0692, 0.8925], ["H", 0.7977, 0.7815, 0.8957]]}, "definitions": "The barrier for holes is the channel's valence edge less the insulator's, and that for electrons is the insulator's conduction edge less the channel's. By our own rule, the glass's valence edge passes over one filled level for every 20 anions, which in oxides usually puts it 0.2 to 0.7 eV under the highest, and with nitrogen can put it further. Its conduction edge passes over up to as many empty levels that are spread over fewer than ten atoms.", "run_times": ["r²SCAN and HSE06 on the channel in our DFT code, 2 runs (3 to 12 atoms): 24 to 45 s each on 16 vCPUs (AMD EPYC, Intel Xeon).", "melt, quench and vibrations of the glass with PET-MAD, 6 runs (125 atoms): 1,809 to 3,033 s each on 4 vCPUs (AMD EPYC, Intel Xeon).", "r²SCAN relaxation of the glass in our DFT code, 6 runs (125 atoms): 130 to 569 s each on 16 vCPUs (AMD EPYC).", "levels of the glass in our DFT code, once with HSE06 and twice with dielectric-dependent PBE0, 6 runs (125 atoms): 205 to 572 s each on 16 vCPUs (AMD EPYC, Intel Xeon).", "melt and quench of the film with PET-MAD, 16 runs (162 atoms): 1,930 to 3,237 s each on 4 vCPUs (AMD EPYC).", "relaxation of the sheet on the film with PET-MAD and D3, 16 runs (198 atoms): 364 to 980 s each on 4 vCPUs (AMD EPYC).", "r²SCAN+rVV10 relaxation of the stack in our DFT code, 16 runs (198 atoms): 70 to 210 s each on 16 vCPUs (AMD EPYC, Intel Xeon)."]}